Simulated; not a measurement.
{"formula": "HfZr3O8", "space_group": "P1", "property": "point defect", "of": {"defect": "Al on Hf's site"}, "method": {"name": "r²SCAN supercell at one k-point, searched from several starting structures in PBEsol, relaxed in VASP, given its energies by single points in our DFT code, corrected for its size, and set against HSE06's band edges, with VASP's changes of energy in a larger supercell of 192 atoms", "program": "VASP 6.6.1 for the supercells' structures, with our DFT code for their energies, our DFT code for the band edges and the permittivity, and pydefect 0.10.1 for the correction", "known_error": "Twenty-four acceptors' levels were 0.26 eV from measured ones on average, and mostly too deep; formation energies were 0.5 eV off for Schottky and Frenkel pairs, nearly all in halides, and a like calculation of neutral oxygen vacancies was 0.8 eV off; those tests had no larger supercell, with which 21 acceptors' error fell from 0.22 to 0.16 eV. All those tests but the oxygen vacancies' had VASP's energies for the supercells, and not our DFT code's. The cells weren't relaxed again in our DFT code, which would usually change the energies only slightly. A capture's relaxation and emission peak are more sensitive to that."}, "notes": ["Charges from +1 to −1 were calculated, in a supercell of 96 atoms whose images lie 10.6 Å apart. There, at one mean-value k-point, away from Γ, VASP relaxed 25 defect structures with PBEsol, and then, with r²SCAN, the best at each charge that the defect held. A relaxation stops, often at its first step in the second functional, once it is predicted to gain under 4 meV more in the first or 8 meV in the second, and that gain is counted. One that runs out of steps may have up to 50 meV left. The size correction (after Kumagai and Oba) uses a static permittivity of 21 to 27 by axis.", "This Al has no valence electron left to give once the defect's charge is −1, so at +1 the further holes are on the host's atoms, some of which may have formed a new bond. Only the nearest neighbours are listed, so longer bonds may be left out. HSE06 often makes so wide a gap too narrow, by a few tenths of an eV or, in the widest, by over 2 eV, so levels may lie further from one edge or both than is given, and one just inside the true gap may be missed. The edges' error also passes into the formation energies of charged states, and of those with a shallow or localised carrier.", "The remaining notes are on the crystal's structure and ground state.", "The gap in r²SCAN is typically 20 to 30% too narrow, by our tests."], "structure": {"cell": {"a": 5.062, "b": 5.088, "c": 5.276, "alpha": 89.92, "beta": 89.98, "gamma": 89.85}, "sites": [["Hf", "1a", 0, 0, 0], ["Zr", "1a", 0.0015, 0.4996, 0.5627], ["Zr", "1a", 0.534, 0.9992, 0.501], ["Zr", "1a", 0.5339, 0.4999, 0.0624], ["O", "1a", 0.1996, 0.8585, 0.6688], ["O", "1a", 0.2, 0.3551, 0.8999], ["O", "1a", 0.3337, 0.8597, 0.1672], ["O", "1a", 0.3392, 0.361, 0.4006], ["O", "1a", 0.732, 0.7508, 0.8025], ["O", "1a", 0.7329, 0.2495, 0.7626], ["O", "1a", 0.8059, 0.7519, 0.3005], ["O", "1a", 0.807, 0.2502, 0.261]], "relaxed_in": "r²SCAN", "starting_structure": "an ordered model of a disordered alloy, made by putting other elements into a structure from the Materials Project or the Crystallography Open Database and relaxing it with the learned potential PET-OMat"}, "values": {"host_band_gap_eV": 5.54, "stable_charges": [1, -1], "transition_levels": [{"charges": "+1/-1", "above_valence_band_eV": 1.21, "below_conduction_band_eV": 4.33}], "formation_energy_with_fermi_level_at_valence_band_top_eV": {"+1": 1.33, "0": 2.64, "-1": 3.75}, "formation_energy_with_fermi_level_in_mid_gap_eV": 0.98, "growth_for_these_energies": {"favours_the_defect": "most", "chemical_potentials_from_elements_at_0_K_eV": {"Al": -6.62, "Hf": -9.21}, "in_equilibrium_with": ["the phases into which the crystal would decompose, in its place", "O₂ gas at 1000 K and 1 bar", "solid ZrO₂ from the Materials Project", "solid Al₂O₃ from the Materials Project"]}, "capture_of_a_carrier": {"charge_before": 0, "captures": "electron", "zero_phonon_line_eV": 4.43, "relaxation_energy_eV": null, "mean_phonon_energy_meV": null, "huang_rhys_factor": null, "classical_barrier_to_nonradiative_capture_eV": null, "emission_peak_if_radiative_eV": null, "emission_width_at_300_K_eV": null}}, "ground_state": {"method": "r²SCAN", "program": "our DFT code", "energy_above_hull_meV_per_atom": 18, "magnetic_order": "none"}, "notes_on_the_results": {"notes": ["Aligned by the mean electrostatic potential, HSE06's valence-band top lies 0.73 eV below r²SCAN's, and its conduction-band bottom 0.39 eV above r²SCAN's, whose gap is 4.42 eV with the supercell's settings. These values leave out spin–orbit coupling, which hardly changes the ground state's gap. Unless it is said below, a deep level stays put while those edges move, so its depth changes by that edge's shift.", "The formation energies and levels are from single points in our DFT code with r²SCAN, at the same k-point, on the structures that VASP relaxed: the perfect cell's and the defect's at charges of +1, 0 and −1. The elements' energies are our DFT code's too, as the chemical potentials are. The structures, the spins, the orbitals that decide which states count, the changes in the larger supercell and the relaxation that follows a capture are VASP's. So are r²SCAN's own gap and band edges above, and the energy by which the perfect crystal traps a carrier, which therefore compares only roughly with the energies here.", "With r²SCAN, VASP also relaxed the states that are stable or nearly so in a larger supercell, of 192 atoms whose images lie 14.3 Å apart, and corrected them likewise. That changed their energies by 0.00 eV at +1, +0.02 eV at 0 and +0.02 eV at −1. The results include those changes, while the structures, the relaxation that follows a capture and any other state's energy are the first cell's. Counting from the valence-band top, the first cell alone gave (+1/−1) at 1.20 eV.", "The level (+1/−1) takes more than one electron at once (negative U), and there the charge 0 lies 0.10 eV higher.", "At a charge of −1, it has 6 O at 1.91 to 2.14 Å, where Hf had 7 O at 2.03 to 2.25 Å (of which 1 O is now 2.83 Å away), and lies 0.3 Å off the site. At a charge of +1, it has 6 O at 1.84 to 2.25 Å, where Hf had 7 O at 2.03 to 2.25 Å (of which 1 O is now 2.71 Å away), and lies 0.4 Å off the site, and one O atom has moved 1.0 Å off its site.", "These energies put the crystal 18 meV per atom above its competing phases of other formulas, which is within the functional's error, so it is taken as level with them, which narrows the chemical potentials' range or fixes them.", "At a charge of 0 the defect can capture an electron from the conduction-band bottom, which frees 4.43 eV. The energy that the atoms then give to phonons is too sensitive to the small forces that were left on the initial structure, so it isn't given, and nor is what follows from it. Any error in HSE06's gap passes into these energies. This capture is at the level (0/−1), 1.11 eV above the valence-band top and 4.43 eV below the conduction-band bottom. That isn't among the levels above, since the state at a charge of 0 misses being stable by 0.10 eV where it comes nearest. In that state, with one unpaired electron and 81% of the atoms' spin on two O, it has 6 O at 1.92 to 2.04 Å, where Hf had 7 O at 2.03 to 2.25 Å (of which 1 O is now 2.83 Å away), and lies 0.3 Å off the site. The electron is taken from its band's edge, though by this method it first traps itself in this crystal, by 0.32 eV, which would lower the zero-phonon line by as much.", "O₂ is taken as no richer than at 1000 K and 1 bar, and all else is at 0 K. With the Fermi level less than 1.79 eV below the conduction-band bottom its energy is below zero, so it would form until it had pushed the Fermi level back."]}, "run_times": {"this_property": ["Our DFT code, r²SCAN single point, 5 runs: from 7 s (12 atoms, 72 k-points) to 3.1 min (96 atoms, 1 k-point, spin-polarised) on 4 vCPUs, summing to 7.2 min.", "Our DFT code, HSE06 single point with band energies (12 atoms, 36 k-points, bands at 8 k-points): 76 s on 16 vCPUs (AMD EPYC).", "Our DFT code, r²SCAN single point with band energies (12 atoms, 128 k-points, bands at 4 k-points): 14 s on 4 vCPUs (Intel Xeon 6975P-C).", "Our DFT code, r²SCAN DFPT Γ-point phonons, permittivity and Born charges with their ground state (12 atoms, 72 k-points, further k-points of its own for the field's response): 3.4 min on 4 vCPUs (Intel Xeon Platinum 8259CL).", "pydefect, finite-size charge corrections, 28 runs: 1 to 3 s each on 4 vCPUs, summing to 52 s.", "Its runs, timed or not, include those on the perfect crystal, and any on an element, but not those behind its hull of competing phases."]}}